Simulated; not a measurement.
{"formula": "CuHgMn2O6", "space_group": "C2/m", "property": "effective masses", "method": {"name": "r²SCAN+U without spin–orbit coupling or phonons, as the bare bands' conductivity masses, averaged over each edge's carriers at 300 K", "program": "The DFT code and BoltzTraP2 26.3.1"}, "notes": ["A carrier's mass is the harmonic mean over directions.", "The distance to the next band is the least at one k-point, among the states within 0.1 eV of the edge.", "The moments are held in their order, which a real crystal may have lost at 300 K. Another order, even of nearly the same energy, can halve or double a heavy mass.", "Values are capped at 50 mₑ. A heavier mass is only rough, and the interpolation's noise can make it far too light.", "These masses can depend strongly on the U, and with the same U two codes differed by a quarter in one of our tests. Real carriers in such a crystal may hop as small polarons, which are left out.", "The remaining notes are on the crystal's structure and ground state.", "r²SCAN binds monovalent Cu in oxides too weakly against divalent Cu and the metal, by about 0.1 eV for each Cu atom in our test against measurement. So it makes Cu₂O unstable against CuO and Cu, though the real one is stable.", "r²SCAN+U can choose the wrong magnetic order, or give one to a crystal that really has none."], "caution": "Some of these results are doubtful; see the notes after them.", "structure": {"cell": {"a": 14.701, "b": 2.892, "c": 7.208, "beta": 110.77}, "sites": [["Cu", "2a", 0, 0, 0], ["Hg", "2c", 0, 0, 0.5], ["Mn", "4i", 0.337, 0, 0.1181], ["O", "4i", 0.14, 0, 0.6942], ["O", "4i", 0.1977, 0, 0.0669], ["O", "4i", 0.4653, 0, 0.1401]], "relaxed_in": "r²SCAN+U (U = 1.7 eV on Mn)", "starting_structure": "a calculated one, made by putting other elements into a structure from the Materials Project or the Crystallography Open Database and relaxing it with the learned potential PET-OMat"}, "values": {"electron_mass_mₑ": 1.6, "electron_masses_by_direction_mₑ": {"along b": 0.75, "at 7° from the normal to the bc plane": 2.2, "at 7° from c": 9.4}, "electron_density_of_states_mass_mₑ": 2.9, "effective_density_of_conduction_states_at_300_K_per_cm3": 1.2e+20, "distance_to_the_next_conduction_band_of_its_spin_eV": 0.37, "hole_mass_mₑ": 3.5, "hole_masses_by_direction_mₑ": {"along b": 1.5, "along a": 5.2, "normal to the ab plane": "over 50"}, "hole_density_of_states_mass_mₑ": 3.8, "effective_density_of_valence_states_at_300_K_per_cm3": 1.8e+20, "distance_to_the_next_valence_band_of_its_spin_eV": 0.6}, "ground_state": {"method": "r²SCAN+U", "program": "dft", "energy_above_hull_meV_per_atom": 33, "magnetic_order": "antiferromagnetic"}, "notes_on_the_results": {"notes": ["Holes: 1.52 mₑ along b, 5.16 along a and over 100000 normal to the ab plane, with a harmonic mean of 3.53. Their density-of-states mass, with all bands and valleys, is 3.79 mₑ. At the edge's own wavevector, the next band of its spin lies 0.66 eV lower. Among the states within 0.1 eV of the edge, that vertical distance falls to about 0.60 eV.", "The gap of these bands, 0.77 eV, is well under HSE06's, 2.26, but HSE06 can overstate the gaps of such compounds, so either may be the nearer.", "The magnetic cell is twice as large as the crystal's primitive cell. That folds the bands, so the next band can be the same one, brought from another wavevector.", "The remaining notes are on the crystal's structure and ground state.", "The crystal has moments on Cu, which has no U, and in our tests on such compounds the gap in r²SCAN+U was typically a third of HSE06's."], "on_the_method": {"known_error": "We have no test on magnets or on bands as narrow as its holes', whose masses depend strongly on the functional and the U, and whose real carriers often hop as small polarons."}}, "run_times": {"this_property": ["r²SCAN+U single point with band energies, 6 runs (20 atoms, 150 k-points, spin-polarised): from 20 s (bands at 2 k-points) to 5.2 min (bands at 320 k-points) on 16 vCPUs, summing to 10 min.", "BoltzTraP2, band interpolation and Boltzmann transport (20 atoms, 6 bands, 558 irreducible k-points): 4 s on 4 vCPUs (Intel Xeon).", "Together these used 2.8 vCPU-hours."]}}